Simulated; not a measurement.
{"formula": "BiCrF6", "space_group": "R-3", "property": "relaxed structure and formation energy", "method": {"name": "r²SCAN+U (U = 1 eV on Cr)", "program": "dft", "known_error": "On oxides and halides with a U in our tests, it missed measured formation enthalpies by 0.03 eV per atom and volumes by 1% on average. Its competing phases and elements may have used any of our builds. Put on one zero, their energies agreed within 0.13 meV per atom in nine of ten, but about one magnetic run in fifty ended in another state."}, "notes": ["The values with spin–orbit coupling rest on a further run, with no atom moved and the spins started along c. All the others leave it out. In our tests on four compounds of Pb, formation energies lay 0.12 eV per atom below measured enthalpies on average without the coupling, and 0.03 below with it.", "The hull is built from a list of measured and predicted phases of these elements, in the same method. Most of those were relaxed by a learned potential and then loosely by DFT, which in a few left the potential's cell as it was.", "The energies of the metals with a U, and of O₂, F₂ and Cl₂, each have a shift that is fitted to measured formation enthalpies.", "In our tests on fluorides of Cr and Co, the method favoured the metal's higher valence by about 0.2 eV per metal atom, which bears on the energy above the hull.", "The formation energy is relative to rhombohedral Bi, Cr's fitted energy and F₂'s fitted energy.", "Our list of phases has no other structure of this formula, so none was compared.", "In our tests on five chlorides and bromides, the gap in r²SCAN with a U was up to 1.5 eV too narrow. We have tested no fluoride, whose gap may be several eV too narrow.", "With spin–orbit coupling a gap in r²SCAN+U is usually too narrow, so it needn't be nearer the real one than the gap without.", "r²SCAN+U can choose the wrong magnetic order, or give one to a crystal that really has none."], "caution": "Some of these results are doubtful; see the notes after them.", "values": {"formation_energy_eV_per_atom": -2.793, "energy_above_hull_meV_per_atom": 43, "band_gap_eV": 3.4, "gap_is_direct": false, "least_direct_gap_eV": 3.69, "density_g_per_cm3": 5.32, "volume_Å3_per_atom": 14.64, "magnetic_order": "ferromagnetic", "kind_of_order_is_decided_in_this_method": false, "net_moment_μB_per_formula_unit": 3.0, "formation_energy_with_spin_orbit_eV_per_atom": -2.716, "band_gap_with_spin_orbit_eV": 3.05, "dimensions_of_bonding": 3, "is_polar": false, "nearest_neighbours_Å": {"Cr–F": 1.91, "Bi–F": 2.27}, "neighbours": {"Bi": "6 F at 2.27 Å [BiF₆ octahedron]", "Cr": "6 F at 1.91 Å [CrF₆ octahedron]", "F": "1 Cr at 1.91 Å and 1 Bi at 2.27 Å (Cr–F–Bi 137°)"}, "shortest_distances_of_other_pairs_Å": {"Bi–Cr": 3.9}, "lowest_mixture_of_other_formulas": [{"formula": "BiF3", "space_group": "Pnma", "share_of_atoms": 0.5, "formation_energy_eV_per_atom": -2.628, "structure_is_from": "the Materials Project"}, {"formula": "CrF3", "space_group": "R-3c", "share_of_atoms": 0.5, "formation_energy_eV_per_atom": -3.044, "structure_is_from": "the Materials Project"}], "energy_above_that_mixture_meV_per_atom": 43}, "structure": {"cell": {"a": 5.264, "c": 14.64}, "sites": [["Bi", "3a", 0, 0, 0], ["Cr", "3b", 0, 0, 0.5], ["F", "18f", 0.0037, 0.2966, 0.5764]], "relaxed_in": "r²SCAN+U (U = 1 eV on Cr)", "before_relaxation": {"source": "a calculated one from the Alexandria database", "space_group": "R-3", "cell": {"a": 5.468, "c": 14.77}, "sites": [["Bi", "3a", 0, 0, 0], ["Cr", "3b", 0, 0, 0.5], ["F", "18f", 0.0256, 0.3019, 0.5769]]}}, "notes_on_the_results": {"notes": ["DFT reaches this structure both by itself and after a learned potential has taken the relaxation's first steps. No distortion of lower symmetry was looked for, except any that an order of spins or orbitals brings, so the crystal may be unstable against one.", "The lowest orders that were compared lie within 1 meV per magnetic atom of each other, so in this method the crystal would order only below about 10 K, if at all, unless other pairs of spins couple more strongly.", "Through its 6 F, Bi shares corners with 6 Cr. Through its 6 F, Cr shares corners with 6 Bi.", "The relaxed crystal is itself among the listed phases, one from Alexandria.", "The magnetic order is undecided, since the lowest states are too close to rank with confidence.", "The gap depends on the order: in r²SCAN+U and on the same k-points, another state, with opposed spins and no net moment, has a gap that is 0.11 eV wider.", "Occupations of the d shells' natural orbitals, out of 1 for each spin, with U = 1 eV on Cr: Cr, majority 0.97 × 3, 0.24 × 2 and minority 0.20 × 2, 0.09, 0.08 × 2.", "The band gap is indirect, from the zone-boundary point k = (0, 0.5, 1) to the zone-boundary point k = (0.5, 0, 0.5). Both edges of the gap belong to the majority spin. The least direct gap within one spin lies at the zone-boundary point k = (0.5, 0, 0.5). Here k is in the reciprocal axes of the conventional cell."]}, "run_times": {"relaxation_and_ground_state": ["The learned potential PET-OMat, first guess at the structure, which DFT may not use (8 atoms): 12 s on 4 vCPUs (AMD EPYC).", "r²SCAN+U single point, 5 runs (8 atoms): from 4 s (4×4×4 k-mesh, spin-polarised) to 20 s (400 k-points, spin-polarised) on 4 vCPUs (Intel Xeon), summing to 43 s.", "r²SCAN+U single point, 3 runs (16 atoms, 32 k-points, spin-polarised, light settings): 4 to 9 s each on 16 vCPUs, summing to 19 s.", "r²SCAN+U single point, 2 runs (spin-polarised): 3 s (8 atoms, 7×7×7 k-mesh) and 3 s (16 atoms, 200 k-points) on one H100 GPU.", "r²SCAN+U relaxation, 2 runs (8 atoms, spin-polarised): 3 s (98 k-points, 2 steps) and 5 s (4×4×4 k-mesh, 8 steps) on one H100 GPU.", "r²SCAN+U relaxation (8 atoms, 4×4×4 k-mesh, spin-polarised, 7 steps): 6 s on 16 vCPUs (AMD EPYC).", "r²SCAN+U single point with band energies (8 atoms, 400 k-points, bands at 90 k-points, spin-polarised): 18 s on 16 vCPUs (Intel Xeon).", "r²SCAN+U single point with band energies, 2 runs (8 atoms, spin-polarised): 12 s (400 k-points, bands at 44 k-points) and 12 s (4×4×4 k-mesh, bands at 13 k-points) on 4 vCPUs (Intel Xeon).", "r²SCAN+U+SOC single point with band energies, 2 runs (8 atoms, 4×4×4 k-mesh): 25 s (bands at 13 k-points) and 1.7 min (with a search for the band edges over many further k-points) on 4 vCPUs.", "Together these used 25 vCPU-minutes and 14 s of an H100."]}}